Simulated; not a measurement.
{"formula": "SnSe", "space_group": "Pnma", "property": "point defect", "of": {"defect": "Sn on Se's site"}, "method": {"name": "HSE06 supercell at one k-point, with the atoms held where r²SCAN+rVV10 left them after a search in PBEsol, and corrected for its size", "program": "VASP 6.6.1, with our DFT code for the band gap and the permittivities, and pydefect 0.10.1 for the correction"}, "notes": ["Charges from +4 to −2 were calculated, in a supercell of 48 atoms whose images lie 10.0 Å apart. There, at one mean-value k-point, away from Γ, VASP relaxed 26 defect structures with PBEsol, and then, with r²SCAN+rVV10, the best at each charge that the defect held. A relaxation stops, often at its first step in the second functional, once it is predicted to gain under 4 meV more in the first or 8 meV in the second, and that gain is counted. One that runs out of steps may have up to 50 meV left. The size correction (after Kumagai and Oba) uses a static permittivity of 26 to 37 by axis."], "caution": "Some of these results are doubtful; see the notes after them.", "values": {"host_band_gap_eV": 1.04, "stable_charges": [4, 0, -1, -2], "further_charges_may_be_stable": true, "transition_levels": [{"charges": "+4/0", "above_valence_band_eV": 0.33, "below_conduction_band_eV": 0.71}, {"charges": "0/-1", "above_valence_band_eV": 0.73, "below_conduction_band_eV": 0.31}, {"charges": "-1/-2", "above_valence_band_eV": 0.84, "below_conduction_band_eV": 0.2}]}, "structure": {"cell": {"a": 11.528, "b": 4.121, "c": 4.577}, "sites": [["Sn", "4c", 0.1179, 0.25, 0.1162], ["Se", "4c", 0.3536, 0.25, 0.0145]], "relaxed_in": "r²SCAN+rVV10", "starting_structure": "a calculated one from the Open Quantum Materials Database"}, "ground_state": {"method": "r²SCAN+rVV10", "program": "our DFT code", "energy_above_hull_meV_per_atom": 0, "magnetic_order": "none"}, "notes_on_the_results": {"notes": ["VASP then ran HSE06 on seven of the defect's structures and on the perfect cell, with the atoms held. Those are the states that were stable in r²SCAN or might become so, and the hybrid hasn't tested any other charge. The valence-band top is the perfect cell's highest level, moved by r²SCAN's step from its k-point to the true top, and the gap of 1.0 eV is HSE06's by our DFT code. These values leave out spin–orbit coupling, which narrows the ground state's gap by 0.03 eV.", "As the Fermi level rises through the gap, the defect's charge goes from +4 to 0, then −1, then −2. (+4/0) lies 0.33 eV above the valence-band top and 0.71 eV below the conduction-band bottom. It takes more than one electron at once (negative U), and there the charge +3 lies 0.17 eV higher, +2 lies 0.17 eV higher and +1 lies 0.01 eV higher. (0/−1) lies 0.73 eV above the valence-band top and 0.31 eV below the conduction-band bottom. (−1/−2) lies 0.84 eV above the valence-band top and 0.20 eV below the conduction-band bottom.", "Counting from the valence-band top, the study from r²SCAN+rVV10's energies, in the same gap, has (+4/0) at 0.25 eV; (0/−1) at 0.65 eV; (−1/−2) at 0.78 eV.", "At a charge of −2, it has 6 Sn at 2.85 to 3.26 Å, where Se had 3 Sn at 2.77 Å. At a charge of −1, with one unpaired electron and 30% of the atoms' spin on one Sn, it has 6 Sn at 2.86 to 3.44 Å, where Se had 4 Sn at 2.76 to 3.48 Å. At a charge of 0, it has 5 Sn at 2.89 to 3.30 Å, where Se had 4 Sn at 2.76 to 3.46 Å. At a charge of +4, it has 2 Se at 2.80 to 2.84 Å and 4 Sn at 2.92 to 3.35 Å, where Se had 4 Sn at 2.76 to 3.48 Å (of which 1 Sn is now 5.07 Å away), and lies 1.8 Å off the site.", "That near the conduction-band bottom, and at so high a charge, (−1/−2) may not lie in the gap at all, given the error of the correction for the cell's size.", "No charge more positive than +4 was calculated, though it may reach one, so a level may be missing. Only the nearest neighbours are listed, so longer bonds may be left out.", "The charge −1 is stable by only 0.05 eV, which is within this method's error, so it may not be stable at all.", "The remaining notes are on the crystal's structure and ground state.", "The crystal's relaxation began in space group Pmc2_1 with 8 atoms in the primitive cell, and ended within 0.03 Å of the higher symmetry of space group Pnma.", "At its size, the gap in r²SCAN+rVV10 is typically 20 to 40% too narrow, by our tests, and can be under half the real one."], "on_the_method": {"known_error": "This sort of defect wasn't checked systematically, but donors' levels deeper than 0.1 eV were 0.3 eV from measured ones on average, and anion vacancies' 0.5 eV."}}, "run_times": {"this_property": ["Our DFT code, r²SCAN single point, 2 runs (8 atoms): 8 s (48 k-points) and 13 s (192 k-points) on 4 vCPUs (AMD EPYC).", "Our DFT code, r²SCAN single point with band energies, 3 runs (8 atoms, 48 k-points): from 11 s (bands at 27 k-points) to 17 s (bands at 50 k-points) on 4 vCPUs (AMD EPYC), summing to 45 s.", "Our DFT code, HSE06 single point with band energies (8 atoms, 72 k-points, bands at 5 k-points): 94 s on 16 vCPUs (AMD EPYC).", "Our DFT code, r²SCAN single point with band energies (8 atoms, 96 k-points, bands at 4 k-points): 16 s on 4 vCPUs (Intel Xeon).", "Our DFT code, r²SCAN DFPT Γ-point phonons, permittivity and Born charges with their ground state (8 atoms, 100 k-points, 440-point k-mesh for the density and further k-points of its own for the field's response): 2.2 min on 16 vCPUs (AMD EPYC).", "pydefect, finite-size charge corrections, 35 runs: 2 to 3 s each on 4 vCPUs (AMD EPYC), summing to 82 s.", "Its runs, timed or not, include those on the perfect crystal, and the semilocal search for the defect's structures."]}}